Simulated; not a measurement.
{"material": "Cu(001) on HfN(110) (rock salt structure)", "family": "metal films on conducting carbides and nitrides", "design": {"metal": "Cu(001)", "substrate": "HfN(110)"}, "interface": "Cu(001) on HfN(110) (rock salt structure)", "metal_structure": "fcc", "model": "A clean film on a clean face, at 0 K. It is strained to a common cell with at least six of its atoms to a layer, and never to a smaller one or a multiple of that, even where the two lattices match, so it usually meets the face at many different sites. The work of adhesion is the work to part them, or twice the metal's surface energy if that is less. The contact angle follows from it by the Young–Dupré equation.", "method": "r²SCAN+rVV10 with PAW at 450 eV, in the DFT code. The learned potential PET-MAD searched for the face's reconstruction and the film's placing, and DFT relaxed the lowest that it found, with the ceramic's lower half held and the film's outer layers rigid. There is no dipole correction. Each material's crystal and surface energy, and an insulator's band edges, were calculated once beforehand, and aren't among this design's timed runs.", "check_against_measurements": {"summary": "The work of adhesion was compared with published wetting, mostly read at second hand (Samsonov 1980, Xiao 1996, Nicholas 1998, Frage 2002, and others). Nearly all is of liquid drops, whose works were divided by 0.78, the median ratio of the liquids' measured tensions to the calculated surface energies. Only six pairs on these crystals were scored, too few for a verdict. Changes between Ag, Cu, Co and Ni on TiN were 0.89 J/m² off, against 1.68 for predicting none. The one change of substrate was 2.7 J/m² off, against a single doubtful angle for Co on ZrN, so the least change is supported only for a change of metal. On TiN and TiC, Ag, Cu, Co and Sn came out 0.5 to 1.2 J/m² too high. Pairs that reacted in the laboratory or were disputed were left out, though some are allowed here, such as Co on TiC. The angle was not scored, and the height is unchecked. Those six are all on the rock salt structure. Two that were found later, Cu on Mo₂C and Ag on Ti₂SnC, were missed by 0.1 and 0.2 J/m². The second was calculated to wet fully, so its value is just twice silver's surface energy. The other structures are unchecked, as are films of Sb, Bi and compounds.", "properties": {"work of adhesion": {"bar": "missed, with an error in a change of 1.30 J/m² where at most 0.45 was allowed, on 4 independent changes where 8 were needed", "least_change_taken_as_resolved": "1.5 J/m²"}}}, "work_of_adhesion_J_per_m2": 3.01, "work_to_part_J_per_m2": 3.01, "work_to_part_before_sides_relax_J_per_m2": 3.27, "work_to_part_by_PET_MAD_J_per_m2": 2.51, "given_back_as_sides_relax_J_per_m2": {"film": 0.23, "ceramic": 0.03}, "contact_angle_degrees": 61, "metal_surface_energy_J_per_m2": 2.02, "ceramic_surface_energy_mean_of_both_faces_J_per_m2": 3.13, "first_layer_above_highest_ceramic_atom_angstrom": 2.17, "first_layer_to_nearest_ceramic_atom": {"Cu–N": {"least_angstrom": 2.07, "mean_angstrom": 2.8, "film_atoms": 9, "film_atoms_near_the_least": 3, "near_means_within_angstrom": 0.35}, "Cu–Hf": {"least_angstrom": 2.51, "mean_angstrom": 2.72, "film_atoms": 9, "film_atoms_near_the_least": 8, "near_means_within_angstrom": 0.35}}, "in_the_top_angstrom_of_a_cell_of_the_bare_face": "1 Hf and 1 N", "area_angstrom2": 57.7, "film_principal_strains": [0.0353, -0.0239], "angle_as_laid_between_film_shortest_in_plane_bond_and_face_shortest_repeat_degrees": 11.4, "k_mesh": [5, 3, 1], "structure_relaxed_by_PET_MAD": {"cell_angstrom": [[3.193, 4.515, 0.0], [-9.578, 4.515, 0.0], [0.0, 0.0, 26.565]], "elements": ["N", "N", "N", "N", "Hf", "Hf", "Hf", "Hf", "N", "N", "N", "N", "Hf", "Hf", "Hf", "Hf", "N", "N", "N", "N", "Hf", "Hf", "Hf", "Hf", "N", "N", "N", "N", "Hf", "Hf", "Hf", "Hf", "N", "N", "N", "N", "Hf", "Hf", "Hf", "Hf", "N", "N", "N", "N", "Hf", "Hf", "Hf", "Hf", "Cu", "Cu", "Cu", "Cu", "Cu", "Cu", "Cu", "Cu", "Cu", "Cu", "Cu", "Cu", "Cu", "Cu", "Cu", "Cu", "Cu", "Cu", "Cu", "Cu", "Cu", "Cu", "Cu", "Cu", "Cu", "Cu", "Cu", "Cu", "Cu", "Cu", "Cu", "Cu", "Cu", "Cu", "Cu", "Cu"], "positions_angstrom": [[-6.387, 6.777, 5.567], [-3.194, 6.777, 5.567], [-0.002, 2.262, 5.567], [-3.194, 2.262, 5.567], [-6.387, 4.519, 5.5], [-3.194, 4.519, 5.5], [-0.002, 0.004, 5.5], [-0.002, 4.519, 5.5], [-4.79, 4.52, 7.036], [-1.598, 4.52, 7.036], [-7.983, 4.52, 7.036], [1.595, 4.52, 7.036], [-4.791, 6.777, 6.962], [-4.791, 2.262, 6.962], [1.594, 2.262, 6.962], [-1.598, 2.262, 6.962], [-6.385, 6.772, 8.647], [-3.193, 6.772, 8.647], [-0.0, 2.258, 8.647], [-3.193, 2.258, 8.647], [-6.385, 4.515, 8.647], [-3.193, 4.515, 8.647], [0.0, 0.0, 8.647], [0.0, 4.515, 8.647], [-4.793, 4.516, 10.245], [-1.597, 4.518, 10.243], [-7.983, 4.518, 10.25], [1.604, 4.52, 10.245], [-4.799, 6.775, 10.274], [-4.797, 2.258, 10.255], [1.6, 2.261, 10.278], [-1.591, 2.263, 10.258], [-6.384, 6.772, 11.927], [-3.187, 6.769, 11.892], [-0.006, 2.26, 11.902], [-3.195, 2.257, 11.872], [-6.394, 4.521, 11.922], [-3.211, 4.515, 11.918], [0.004, -0.002, 11.93], [0.016, 4.512, 11.912], [-4.815, 4.492, 13.33], [-1.589, 4.521, 13.251], [-7.982, 4.516, 13.363], [1.618, 4.538, 13.344], [-4.752, 6.77, 13.467], [-4.771, 2.237, 13.455], [1.573, 2.266, 13.475], [-1.626, 2.277, 13.452], [-2.287, 8.582, 15.442], [-2.904, 6.076, 15.713], [0.164, 7.931, 15.644], [-4.868, 8.998, 15.469], [-5.351, 6.518, 15.922], [-7.485, 9.385, 15.448], [-4.51, 11.469, 15.984], [-9.948, 10.027, 15.646], [-6.897, 11.928, 15.754], [-1.011, 9.454, 17.474], [-1.361, 7.001, 17.443], [-1.717, 4.484, 17.45], [-3.517, 9.904, 17.524], [-3.804, 7.526, 17.471], [-6.024, 10.44, 17.49], [-6.282, 8.069, 17.52], [-8.456, 10.991, 17.453], [-8.798, 8.549, 17.499], [-2.425, 8.493, 19.285], [-2.78, 5.984, 19.285], [0.058, 7.991, 19.285], [-4.908, 8.994, 19.285], [-5.263, 6.486, 19.285], [-7.391, 9.496, 19.285], [-4.553, 11.503, 19.285], [-9.874, 9.998, 19.285], [-7.036, 12.004, 19.285], [-1.006, 9.496, 21.065], [-1.361, 6.988, 21.065], [-1.715, 4.479, 21.065], [-3.489, 9.998, 21.065], [-3.844, 7.489, 21.065], [-5.972, 10.499, 21.065], [-6.327, 7.991, 21.065], [-8.455, 11.001, 21.065], [-8.81, 8.493, 21.065]]}, "structure_relaxed_by_DFT": {"cell_angstrom": [[3.193, 4.515, 0.0], [-9.578, 4.515, 0.0], [0.0, 0.0, 26.565]], "elements": ["N", "N", "N", "N", "Hf", "Hf", "Hf", "Hf", "N", "N", "N", "N", "Hf", "Hf", "Hf", "Hf", "N", "N", "N", "N", "Hf", "Hf", "Hf", "Hf", "N", "N", "N", "N", "Hf", "Hf", "Hf", "Hf", "N", "N", "N", "N", "Hf", "Hf", "Hf", "Hf", "N", "N", "N", "N", "Hf", "Hf", "Hf", "Hf", "Cu", "Cu", "Cu", "Cu", "Cu", "Cu", "Cu", "Cu", "Cu", "Cu", "Cu", "Cu", "Cu", "Cu", "Cu", "Cu", "Cu", "Cu", "Cu", "Cu", "Cu", "Cu", "Cu", "Cu", "Cu", "Cu", "Cu", "Cu", "Cu", "Cu", "Cu", "Cu", "Cu", "Cu", "Cu", "Cu"], "positions_angstrom": [[-6.387, 6.777, 5.567], [-3.194, 6.777, 5.567], [-0.002, 2.262, 5.567], [-3.194, 2.262, 5.567], [-6.387, 4.519, 5.5], [-3.194, 4.519, 5.5], [-0.002, 0.004, 5.5], [-0.002, 4.519, 5.5], [-4.79, 4.52, 7.036], [-1.598, 4.52, 7.036], [-7.983, 4.52, 7.036], [1.595, 4.52, 7.036], [-4.791, 6.777, 6.962], [-4.791, 2.262, 6.962], [1.594, 2.262, 6.962], [-1.598, 2.262, 6.962], [-6.385, 6.772, 8.647], [-3.193, 6.772, 8.647], [0.0, 2.258, 8.647], [-3.193, 2.258, 8.647], [-6.385, 4.515, 8.647], [-3.193, 4.515, 8.647], [0.0, 0.0, 8.647], [0.0, 4.515, 8.647], [-4.79, 4.51, 10.251], [-1.599, 4.512, 10.244], [-7.982, 4.512, 10.255], [1.594, 4.514, 10.252], [-4.801, 6.769, 10.286], [-4.798, 2.254, 10.27], [1.602, 2.256, 10.288], [-1.586, 2.255, 10.272], [-6.385, 6.772, 11.917], [-3.185, 6.77, 11.872], [-0.013, 2.256, 11.885], [-3.198, 2.256, 11.852], [-6.391, 4.52, 11.915], [-3.205, 4.513, 11.921], [-0.002, -0.005, 11.911], [0.003, 4.511, 11.918], [-4.815, 4.485, 13.33], [-1.597, 4.515, 13.253], [-7.988, 4.511, 13.356], [1.613, 4.538, 13.339], [-4.75, 6.775, 13.454], [-4.776, 2.241, 13.439], [1.566, 2.255, 13.447], [-1.631, 2.262, 13.438], [-2.29, 8.613, 15.396], [-2.907, 6.096, 15.674], [0.164, 7.927, 15.601], [-4.874, 9.002, 15.426], [-5.351, 6.534, 15.892], [-7.47, 9.369, 15.408], [-4.497, 11.463, 15.935], [-9.934, 10.026, 15.604], [-6.882, 11.915, 15.72], [-1.002, 9.454, 17.413], [-1.355, 7.006, 17.388], [-1.712, 4.486, 17.385], [-3.508, 9.902, 17.462], [-3.801, 7.535, 17.418], [-6.01, 10.438, 17.435], [-6.288, 8.078, 17.463], [-8.45, 10.986, 17.397], [-8.795, 8.55, 17.438], [-2.419, 8.493, 19.206], [-2.774, 5.984, 19.206], [0.064, 7.991, 19.206], [-4.902, 8.994, 19.206], [-5.257, 6.486, 19.206], [-7.385, 9.496, 19.206], [-4.547, 11.503, 19.206], [-9.868, 9.998, 19.206], [-7.031, 12.004, 19.206], [-1.0, 9.496, 20.986], [-1.355, 6.988, 20.986], [-1.71, 4.479, 20.986], [-3.483, 9.998, 20.986], [-3.838, 7.489, 20.986], [-5.966, 10.499, 20.986], [-6.321, 7.991, 20.986], [-8.45, 11.001, 20.986], [-8.804, 8.493, 20.986]]}, "run_times": ["search of a film's placings with PET-MAD (84 atoms): 48 s on 16 vCPUs (AMD EPYC).", "r²SCAN+rVV10 relaxation of a slab, 5 runs (36 to 84 atoms): 45 to 404 s each on 16 vCPUs (AMD EPYC, Intel Xeon)."]}